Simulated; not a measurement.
{"formula": "KNaCoBr4", "space_group": "P2_1/m", "property": "magnetic ordering temperature, exchange couplings and magnons", "method": {"name": "r²SCAN+U+rVV10 (U = 2.3 eV on Co) fit to collinear orders' energies, with a classical Monte Carlo", "program": "The DFT code and UppASD 6.0.2", "known_error": "On oxides and fluorides with a U it was mostly too low, and came within a quarter of the measured ordering temperature for 7 of 9 in our first test but only 1 of 11 in a second, where it gave 0.1 to 2 times the measured one, and it was far too high for a ferromagnetic iodide."}, "notes": ["These values belong to the calculated collinear order, which may well not be the real one, and another order would have others.", "The couplings are from the energies of collinear orders, with the relaxed crystal held. 17 runs were made, in cells of up to 28 atoms. The k-meshes have 12 to 24 points.", "The model leaves out anisotropy, which can hold a collinear order against a small gain.", "The Curie–Weiss temperature is much rougher than an ordering temperature, and can have the wrong sign where couplings compete.", "A coupling's neighbours are the number of such pairs that an atom of its first site has, on average.", "With the same couplings, quantum spins S would have mean-field and Curie–Weiss temperatures (S + 1)/S times as large as these classical ones.", "With a U the couplings and magnons may still be too strong. Classical spins order too low, which can hide that in the temperature.", "The remaining notes are on the crystal's structure and ground state.", "In our tests on five chlorides and bromides, the gap in r²SCAN with a U was up to 1.5 eV too narrow.", "r²SCAN+U+rVV10 can choose the wrong magnetic order, or give one to a crystal that really has none."], "caution": "Some of these results are doubtful; see the notes after them.", "structure": {"cell": {"a": 6.975, "b": 7.281, "c": 8.627, "beta": 107.21}, "sites": [["K", "2e", 0.2386, 0.25, 0.0564], ["Na", "2e", 0.228, 0.25, 0.5586], ["Co", "2e", 0.7716, 0.25, 0.6797], ["Br", "2e", 0.5527, 0.25, 0.4077], ["Br", "2e", 0.58, 0.25, 0.8704], ["Br", "4f", -0.0051, 0.4962, 0.2696]], "relaxed_in": "r²SCAN+U+rVV10 (U = 2.3 eV on Co)", "starting_structure": "a calculated one from the Alexandria database"}, "values": {"neel_temperature_K": null, "mean_field_temperature_K": null, "curie_weiss_temperature_K": -5.7, "model_keeps_the_order": false, "magnon_bandwidth_meV": null, "mean_spins_with_what_they_induce_μB": {"Co": 3.0}, "chief_couplings": [{"pair": "Co–Co", "distance_Å": 5.5, "neighbours": 2, "spins": "half opposed", "J_meV": -0.08}, {"pair": "Co–Co", "distance_Å": 6.23, "neighbours": 2, "spins": "half opposed", "J_meV": 0.01}, {"pair": "Co–Co", "distance_Å": 6.6, "neighbours": 2, "spins": "half opposed", "J_meV": -0.08}, {"pair": "Co–Co", "distance_Å": 6.97, "neighbours": 2, "spins": "opposed", "J_meV": -0.04}, {"pair": "Co–Co", "distance_Å": 7.28, "neighbours": 2, "spins": "opposed", "J_meV": -0.48}, {"pair": "Co–Co", "distance_Å": 8.4, "neighbours": 2, "spins": "half opposed", "J_meV": -0.04}, {"pair": "Co–Co", "distance_Å": 8.63, "neighbours": 2, "spins": "parallel", "J_meV": -0.03}]}, "ground_state": {"method": "r²SCAN+U+rVV10", "program": "dft", "energy_above_hull_meV_per_atom": 28, "magnetic_order": "antiferromagnetic"}, "notes_on_the_results": {"notes": ["They are fitted to E = −Σ J e·e over pairs of unit vectors, so a positive J favours parallel spins. There are 7 couplings, out to 8.6 Å, which take in those of longer bonds. The fit misses the energies by 0.00 meV per spin, where those energies span 1.3 meV per spin. One of the orders lies 0.06 meV per spin below the calculated order.", "All of one atom's couplings add up to: Co +0.98 meV. In such a sum each counts as positive where it favours this order. In the model, parallel spins lie 1.2 meV per spin above this order, with the structure held.", "Cooled in UppASD, the model ends in a spiral or canted state, 0.06 meV per spin below this order. That gain is 11.2% of the cooled state's energy. In that state the Co–Co pairs at 6.60 Å that are opposed in this order have a mean cosine of +0.92, and the Co–Co pairs at 6.60 Å that are parallel in this order have a mean cosine of −0.92.", "In a classical Monte Carlo (UppASD) the cooled state orders at 1.9 K, against 4.3 K in mean field. Since that state isn't the collinear order that was calculated, neither of its temperatures is given as a value. In one direction the order has next to no stiffness, so the Monte Carlo's figure depends much on the shape of the sample that was simulated, and isn't given as a value."]}, "run_times": {"this_property": ["r²SCAN+U+rVV10 single point, 15 runs (28 atoms, 12 k-points, spin-polarised): 12 to 48 s each on 16 vCPUs, summing to 4.9 min.", "r²SCAN+U+rVV10 single point, 2 runs (14 atoms, 24 k-points, spin-polarised): 25 to 34 s each on 4 vCPUs (Intel Xeon).", "UppASD, classical Heisenberg Monte Carlo temperature scan with the model's ground state (4 spins and 28 couplings per cell, supercells of some thousands of spins): 32 s on 16 vCPUs (AMD EPYC).", "Together these used 91 vCPU-minutes."]}}